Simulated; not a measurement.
{"formula": "TaMn4Al", "space_group": "F-43m", "property": "magnetic ground state among collinear orders", "method": {"name": "r²SCAN", "program": "dft", "known_error": "On metals of V to Ni other than oxides and halides in our tests, it told rightly whether a magnet has a net moment or is an antiferromagnet in 82 of 96, made strong magnets' net moments 14% too large on average, and gave moments to 13 of 22 that have no magnetic order. Its competing phases and elements may have used any of our builds. Put on one zero, their energies agreed within 0.13 meV per atom in nine of ten, but about one magnetic run in fifty ended in another state."}, "notes": ["The moments are spins alone, and a site's is that within a sphere whose radius is about 0.4 of its atom's shortest bond.", "The values with spin–orbit coupling rest on a further run, with no atom moved and the spins started along c. All the others leave it out.", "Plain r²SCAN's moments in the antiferromagnetic metals that we tested were about right where the measured ones are large, but 1 to 2 μB too high where those are about 2 μB or less. Plain r²SCAN also gives moments, small or large, to many metals that have no magnetic order."], "caution": "Some of these results are doubtful; see the notes after them.", "structure": {"cell": {"a": 6.827}, "sites": [["Ta", "4a", 0, 0, 0], ["Mn", "16e", 0.6237, 0.6237, 0.6237], ["Al", "4c", 0.25, 0.25, 0.25]], "relaxed_in": "r²SCAN", "starting_structure": "a calculated one from the Alexandria database"}, "values": {"magnetic_order": "antiferromagnetic", "kind_of_order_is_decided_in_this_method": true, "net_moment_μB_per_formula_unit": 0.0, "site_moments_μB": {"Mn": [2.22, -2.22]}, "with_spin_orbit": {"sizes_of_spin_moments_μB": {"Mn": 2.21}}, "without_it_on_the_same_k_points": {"sizes_of_spin_moments_μB": {"Mn": 2.21}}, "list_of_orders": [{"order": "the ground state's order (spins opposed in 2/3 of the Mn–Mn pairs at 2.39 Å, none at 2.44 Å and 2/3 at 4.18 Å)", "energy_meV_per_magnetic_atom": -154}, {"order": "spins opposed in 2/3 of the Mn–Mn pairs at 2.39 Å, 2/3 at 2.44 Å and 2/3 at 4.18 Å", "energy_meV_per_magnetic_atom": -93}, {"order": "spins opposed in 2/3 of the Mn–Mn pairs at 2.39 Å, 2/3 at 2.44 Å and 1/3 at 4.18 Å", "energy_meV_per_magnetic_atom": -71}, {"order": "Mn opposed to Ta (spins opposed in none of the Mn–Mn pairs at 2.39 Å, none at 2.44 Å, all of the Mn–Ta pairs at 2.83 Å and none of the Mn–Mn pairs at 4.18 Å) (0.5 μB on Ta and 1.3 μB on Mn)", "energy_meV_per_magnetic_atom": 0}]}, "ground_state": {"method": "r²SCAN", "program": "dft", "energy_above_hull_meV_per_atom": 87}, "notes_on_the_results": {"notes": ["By their coarse meshes of k-points, the list's energies can be several meV off.", "Spins are opposed in 2/3 of the Mn–Mn pairs at 2.39 Å and in none at 2.44 Å. The spins form (100) layers 1.7 Å apart, two up and two down.", "This is the lowest state found from 23 collinear starts. The list's distances and energies, per Mn, are from rougher runs with fewer k-points, on one structure close to the final one. With the two compared states relaxed and with the full k-points, this state lies 130 meV per Mn below parallel spins. The list leaves out further states, from −70 up.", "In its magnetic order, a distortion strains the crystal by up to 0.8% and shifts atoms by up to 0.03 Å, which is averaged out in the structure that is given."]}}